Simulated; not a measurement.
{"formula": "SrPt6Au6", "space_group": "Immm", "property": "Bader charges", "method": {"name": "r²SCAN, with Bader's analysis of the density", "program": "our DFT code", "known_error": "In our tests on over 100 crystals, our DFT code's and VASP's mean charges of an element differed by 0.01 e in the median, and by about 0.3 e at most, in perchlorates, where our DFT code's match a calculation with all the electrons."}, "notes": ["Sites are numbered by element in the order of the structure's list, and are given only where an element's atoms differ by 0.05 e or more.", "A Bader charge is not an oxidation state: in a salt it's usually smaller, and in an alloy it also counts how the atoms share the space.", "Our own script averages the atoms' charges, and gives any maximum of the density on a bond between two like atoms of a non-metal or metalloid to those atoms.", "Electrons between the atoms, as in an electride, count as an atom's unless the density has a maximum there.", "The values leave out spin–orbit coupling."], "structure": {"cell": {"a": 5.443, "b": 9.277, "c": 9.342}, "sites": [["Sr", "2a", 0, 0, 0], ["Pt", "4h", 0, 0.2605, 0.5], ["Pt", "8k", 0.25, 0.25, 0.25], ["Au", "4g", 0, 0.3323, 0], ["Au", "4i", 0, 0, 0.346], ["Au", "4j", 0.5, 0, 0.1945]], "relaxed_in": "r²SCAN", "starting_structure": "a calculated one from the Alexandria database"}, "values": {"mean_charges_e": {"Sr": 1.5, "Pt": -0.19, "Au": -0.06}, "charges_of_unlike_sites_e": {"Au1": -0.02, "Au2": -0.03, "Au3": -0.13}, "mean_basin_volumes_Å3": {"Sr": 16.7, "Pt": 17.4, "Au": 19.1}}, "ground_state": {"method": "r²SCAN", "program": "our DFT code", "energy_above_hull_meV_per_atom": 40, "magnetic_order": "none"}, "run_times": {"this_property": ["Our DFT code, r²SCAN single point with Bader charges (13 atoms, 384 k-points): 34 s on 16 vCPUs (Intel Xeon)."]}}